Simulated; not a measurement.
{"formula": "ScTiIr2", "space_group": "P4/mmm", "property": "Bader charges", "method": {"name": "r²SCAN, with Bader's analysis of the density", "program": "our DFT code", "known_error": "In our tests on over 100 crystals, our DFT code's and VASP's mean charges of an element differed by 0.01 e in the median, and by about 0.3 e at most, in perchlorates, where our DFT code's match a calculation with all the electrons."}, "notes": ["A Bader charge is not an oxidation state: in a salt it's usually smaller, and in an alloy it also counts how the atoms share the space.", "Our own script averages the atoms' charges, and gives any maximum of the density on a bond between two like atoms of a non-metal or metalloid to those atoms.", "Electrons between the atoms, as in an electride, count as an atom's unless the density has a maximum there.", "The values leave out spin–orbit coupling."], "caution": "The crystal's structure or ground state is in some doubt; see the notes after the results.", "values": {"mean_charges_e": {"Sc": 1.62, "Ti": 1.57, "Ir": -1.59}, "mean_basin_volumes_Å3": {"Sc": 9.1, "Ti": 9.3, "Ir": 22.3}}, "structure": {"cell": {"a": 4.551, "c": 3.038}, "sites": [["Sc", "1a", 0, 0, 0], ["Ti", "1c", 0.5, 0.5, 0], ["Ir", "2e", 0, 0.5, 0.5]], "relaxed_in": "r²SCAN", "starting_structure": "a calculated one from the Alexandria database"}, "ground_state": {"method": "r²SCAN", "program": "our DFT code", "energy_above_hull_meV_per_atom": 74, "magnetic_order": "none"}, "notes_on_the_results": {"notes": ["The remaining notes are on the crystal's structure and ground state.", "Another structure of this formula, one from Alexandria in space group P4/mmm too but with its atoms arranged differently, lies 61 meV per atom below the crystal."]}, "run_times": {"this_property": ["Our DFT code, r²SCAN single point with Bader charges (4 atoms, 3,328 k-points): 15 s on 4 vCPUs (AMD EPYC)."]}}